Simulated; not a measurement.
{"formula": "C11H6O4", "space_group": "P-1", "property": "orbital make-up of the electronic states", "method": {"name": "r²SCAN+rVV10, with Löwdin's projections of the states", "program": "our DFT code", "known_error": "In our tests on 61 crystals, our DFT code and VASP agreed within 0.05 eV on a centre and 1 point on a share nine times in ten, but another choice of orbitals often changes a share by 10 to 60% of itself, and typically moves a centre by 0.1 eV, or by 0.3 for an early metal's d and 0.7 for a metal's p."}, "notes": ["Our DFT code projects the states on free atoms' orbitals, made orthogonal by Löwdin's method, and our own script averages over energy, so counts and shares are approximate.", "A shell's centre is the mean energy of the middle 80% of its filled states, over all its element's atoms, and its marks are the means around their 10% and 90% points. Its count includes its share of the bonds, so a formally empty shell has one too.", "What a shell has below the lowest energy that is counted, as in the 2s bands of N, O and F, is left out, so its count can be short.", "Energies are from the valence-band top, and states are counted down to −12 eV. A shell may have gaps between its marks, so its centre is a mean and needn't be a level. Weight in a distant band can pull a mark far out, and the centre too.", "The shares of the highest filled and the lowest empty state are means over any states that are degenerate with them. Those within 0.3 eV can differ, since a flatter band nearby can outweigh that state.", "The rest of the states lies in shells that aren't named, such as most elements' outer s, or in no orbital, as between the atoms.", "The remaining notes are on the crystal's structure and ground state.", "In a crystal of molecules, the gap in r²SCAN+rVV10 was typically 35 to 45% narrower than by G₀W₀ in our tests."], "values": {"filled_shells": {"C 2p": {"electrons_per_atom": 2.6, "centre_eV": -5.19, "lower_mark_eV": -9.8, "upper_mark_eV": -1.1}, "H 1s": {"electrons_per_atom": 0.7, "centre_eV": -5.58, "lower_mark_eV": -9.5, "upper_mark_eV": -2.7}, "O 2p": {"electrons_per_atom": 4.5, "centre_eV": -4.2, "lower_mark_eV": -8.8, "upper_mark_eV": -1.2}}, "shares_within_0.3_eV_of_the_valence_band_top_percent": {"C 2p": 83, "O 2p": 15, "H 1s": 1, "the rest": 1}, "shares_within_0.3_eV_of_the_conduction_band_bottom_percent": {"C 2p": 77, "O 2p": 18, "H 1s": 1, "the rest": 4}, "shares_of_the_highest_filled_state_percent": {"C 2p": 87, "O 2p": 11, "H 1s": 1, "the rest": 1}, "shares_of_the_lowest_empty_state_percent": {"C 2p": 77, "O 2p": 18, "H 1s": 1, "the rest": 4}}, "structure": {"cell": {"a": 7.896, "b": 7.829, "c": 7.877, "alpha": 68.87, "beta": 85.08, "gamma": 61.75}, "sites": [["C", "2i", 0.0065, 0.1409, 0.1137], ["C", "2i", 0.0079, 0.4027, 0.8353], ["C", "2i", 0.0485, 0.9924, 0.7367], ["C", "2i", 0.0819, 0.4283, 0.3284], ["C", "2i", 0.0989, 0.6886, 0.0512], ["C", "2i", 0.1945, 0.0774, 0.1539], ["C", "2i", 0.2131, 0.3235, 0.882], ["C", "2i", 0.2754, 0.3513, 0.3789], ["C", "2i", 0.2715, 0.9047, 0.3336], ["C", "2i", 0.2939, 0.6092, 0.1041], ["C", "2i", 0.3808, 0.4414, 0.2667], ["H", "2i", 0.0018, 0.6396, 0.5859], ["H", "2i", 0.3104, 0.9499, 0.4344], ["H", "2i", 0.3423, 0.2216, 0.507], ["H", "2i", 0.3756, 0.6798, 0.018], ["H", "2i", 0.3935, 0.7632, 0.3247], ["H", "2i", 0.5324, 0.3812, 0.3053], ["O", "2i", 0.1099, 0.8683, 0.3898], ["O", "2i", 0.2006, 0.9956, 0.715], ["O", "2i", 0.3005, 0.1567, 0.0506], ["O", "2i", 0.3171, 0.3861, 0.7922]], "relaxed_in": "r²SCAN+rVV10", "starting_structure": "a measured one from the Crystallography Open Database"}, "ground_state": {"method": "r²SCAN+rVV10", "program": "our DFT code", "energy_above_hull_meV_per_atom": 239, "magnetic_order": "none"}, "notes_on_the_results": {"notes": ["The remaining notes are on the crystal's structure and ground state.", "Its volume ends 8% smaller than in the measured structure from which it began. The calculation leaves out thermal and zero-point expansion."]}, "run_times": {"this_property": ["Our DFT code, r²SCAN+rVV10 single point with density of states (42 atoms, 4×4×4 k-mesh, 576-point k-mesh for the density of states): 96 s on 16 vCPUs (AMD EPYC)."]}}